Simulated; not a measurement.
{"formula": "BaPbAl4O8", "space_group": "Imm2", "property": "Bader charges", "method": {"name": "r²SCAN, with Bader's analysis of the density", "program": "our DFT code", "known_error": "In our tests on over 100 crystals, our DFT code's and VASP's mean charges of an element differed by 0.01 e in the median, and by about 0.3 e at most, in perchlorates, where our DFT code's match a calculation with all the electrons."}, "notes": ["A Bader charge is not an oxidation state: in a salt it's usually smaller, and in an alloy it also counts how the atoms share the space.", "Our own script averages the atoms' charges, and gives any maximum of the density on a bond between two like atoms of a non-metal or metalloid to those atoms.", "The values leave out spin–orbit coupling.", "The remaining notes are on the crystal's structure and ground state.", "The gap in r²SCAN is typically 20 to 30% too narrow, by our tests.", "With spin–orbit coupling a gap in r²SCAN is usually too narrow, so it needn't be nearer the real one than the gap without."], "values": {"mean_charges_e": {"Ba": 1.66, "Pb": 1.43, "Al": 2.56, "O": -1.67}, "mean_basin_volumes_Å3": {"Ba": 25.7, "Pb": 20.7, "Al": 3.5, "O": 17.0}}, "structure": {"cell": {"a": 8.387, "b": 9.204, "c": 5.088}, "sites": [["Ba", "2a", 0, 0, 0], ["Pb", "2b", 0, 0.5, 0.4438], ["Al", "8e", 0.2031, 0.335, 0.9668], ["O", "4c", 0.211, 0, 0.5719], ["O", "4d", 0, 0.3342, 0.0495], ["O", "8e", 0.2229, 0.3204, 0.6243]], "relaxed_in": "r²SCAN", "starting_structure": "a calculated one, made by putting other elements into a structure from the Materials Project or the Crystallography Open Database and relaxing it with the learned potential PET-OMat"}, "ground_state": {"method": "r²SCAN", "program": "our DFT code", "energy_above_hull_meV_per_atom": 17, "magnetic_order": "none"}, "run_times": {"this_property": ["Our DFT code, r²SCAN single point with Bader charges (14 atoms, 256 k-points): 29 s on 4 vCPUs (Intel Xeon)."]}}